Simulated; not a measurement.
{"formula": "RhPt3Cu2", "space_group": "P4/mmm", "property": "plasma frequency and Fermi velocity", "method": {"name": "r²SCAN", "program": "The DFT code and BoltzTraP2 26.3.1", "known_error": "In our tests on 28 metals, its plasma frequencies missed the measured ones by 13% in the median and were mostly too high, most of all in the magnets Fe and FeSn, at 1.7 and 2.6 times the measured."}, "notes": ["BoltzTraP2 interpolated the bands from 1467 irreducible k-points. The sums over the Fermi surface are at 300 K, without spin–orbit coupling. The plasma frequency is Drude's, unscreened. All electrons are taken to have one mean free path λ, which isn't calculated. Correlations that make electrons heavier are left out.", "These are the figures of the magnetic order that is given, and can change much with that order.", "The remaining notes are on the crystal's structure and ground state.", "The magnetic orders were compared without spin–orbit coupling, which is strong on Rh, and can change which is lowest.", "r²SCAN can give a metal moments that are too large, or that the real one lacks, and can choose the wrong order."], "values": {"plasma_frequency_eV": 6.23, "rms_fermi_velocity_1e5_m_per_s": 5.13, "resistivity_times_mean_free_path_1e-16_ohm_m2": 7.58, "lowest_plasma_frequency_eV": 5.3, "highest_plasma_frequency_eV": 6.64, "resistivity_times_mean_free_path_along_best_axis_1e-16_ohm_m2": 6.6, "resistivity_times_mean_free_path_along_worst_axis_1e-16_ohm_m2": 10.8, "spin_polarisation_of_current_percent": 15}, "structure": {"cell": {"a": 2.743, "c": 11.059}, "sites": [["Rh", "1a", 0, 0, 0], ["Pt", "1d", 0.5, 0.5, 0.5], ["Pt", "2h", 0.5, 0.5, 0.1752], ["Cu", "2g", 0, 0, 0.3386]], "relaxed_in": "r²SCAN", "starting_structure": "a calculated one from the Alexandria database"}, "ground_state": {"method": "r²SCAN", "program": "dft", "energy_above_hull_meV_per_atom": 26, "magnetic_order": "ferromagnetic"}, "notes_on_the_results": {"notes": ["The plasma frequency is 6.64 eV in the ab plane and 5.30 along c, with a root mean square of 6.23.", "The resistivity times λ is 6.60 × 10⁻¹⁶ Ω m² in the ab plane and 10.8 along c, with a harmonic mean of 7.58.", "The mean plasma frequency is 4.71 eV for the majority spin and 4.07 eV for the minority spin, which add in squares. In these sums the two spins have 0.36 and 0.42 states per eV and atom, with root-mean-square velocities of 5.73 and 4.57 × 10⁵ m/s. With one relaxation time, the current's spin polarisation is 15%, in favour of the majority spin."]}, "run_times": {"this_property": ["r²SCAN single point with band energies, 9 runs (6 atoms, 1,296 k-points, spin-polarised): from 11 s to 40 s (both of those: bands at 320 k-points) on 16 vCPUs, summing to 3.3 min.", "BoltzTraP2, band interpolation and Boltzmann transport, 4 runs (6 atoms, 24 bands): from 28 s (98 irreducible k-points) to 54 s (1,467 irreducible k-points) on 4 vCPUs (Intel Xeon), summing to 2.5 min.", "Together these used 64 vCPU-minutes."]}}